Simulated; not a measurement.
{"property": "XPS core-level shifts at a defect", "host": "α-quartz SiO₂", "formula": "SiO2", "space_group": "P3_221", "defect": "S on a site of O next to Zr on a site of Si", "symbol": "S_O–Zr_Si(0)", "charge": 0, "series": ["Core-level shifts of Zr in α-quartz SiO₂", "Core-level shifts of S in α-quartz SiO₂", "Core-level shifts of the host's atoms around a guest on a site of O next to Zr on a site of Si in α-quartz SiO₂"], "method": "Every value is calculated by DFT, and not measured, in the plane-wave PAW program VASP 6.6.1. The cell has 144 sites, on a lattice from r²SCAN in our DFT code, with one mean-value k-point, a cutoff of 410 eV and the PAW files O, S_GW, Si_GW and Zr_sv. The start is the lowest state of this charge in an earlier search of many sites, shapes and spins, in r²SCAN and HSE06. Its relaxation is in the meta-GGA r²SCAN, as a closed shell. That state's bonds, charges and core levels are used to choose at most three atoms, within 5.5 Å of the defect. On that structure, r²SCAN, the screened hybrid HSE06 and the GGA PBEsol give each one's binding energy as the difference of two total energies (ΔSCF), without and with a whole core hole. Its electron leaves the cell, the valence electrons relax, and the atoms and the other core electrons are held. The hole has no spin, and there is no spin–orbit coupling. Such an energy holds a constant of the PAW file, so only its shift is given, from a reference in the same supercell. Our own code aligns each cell with the perfect one by its far atoms' core levels, and takes out the potential of a charged defect's images, as Kumagai and Oba's point charges (Phys. Rev. B 89, 195205) in the crystal's calculated static permittivity. Bader charges are from critic2, with the smooth valence density summed in the whole density's basins, so they can differ from all-electron ones. The warm-ups start from neutral atoms' density, which in a charged cell draws a harmless warning from VASP's mixer (BRMIX).", "definitions": "A positive shift is to a higher binding energy. It's that between two peaks of one sample, with one Fermi level, in the limit of few defects. A defect that moves the Fermi level also moves all the peaks together, which isn't counted. A charged defect's own potential is counted, with no screening by free carriers or by a nearby defect of the other sign. The initial-state part is from the Kohn–Sham core level in the ground state, and the screening part is the rest, which is negative where the electrons screen the hole better than at the reference. The final state is the one that an SCF with a closed shell reached, and there are no satellites, widths or intensities. Few atoms lie beside a dilute defect, so a shift doesn't show that its peak could be seen. A small v is a vacancy.", "lab_check": "This method missed its lab check, whose mark was a mean miss of 25%. On 36 shifts of a host's atom with one or two known bonds changed, r²SCAN's mean miss was 0.63 eV, or 56% of the measured shifts' mean size (59% in HSE06 and 52% in PBEsol). Of the 34 that were measured at 0.3 eV or more, it gave 33 the right sign and 1 almost no shift, but it gave the smaller shift of Si–H in silicon the wrong sign. All are lines of O, C, Si, Ge or As, so no metal's line was checked, and none was measured at a lone defect in a bulk crystal. They are of the same bond at a surface, at an interface or in a film, where its strain, screening and charge differ. Our shift was too large in 13 of the 14 where our defect was charged (mostly O–H), and too small in 15 of the 22 where it was neutral. On 6 shifts between two forms of a guest, mostly in heavily doped or implanted samples, r²SCAN's mean miss was 2.55 eV (89%), with every sign right. Most of that miss is from two shifts in SiO₂ between forms of opposite charge, which it made about 2.5 times too large.", "known_error": "In our tests in r²SCAN, a cell about twice as large moved 35 shifts at 16 charged defects by a mean 0.02 eV (1.5% of their mean size) and at most 0.08, and 12 shifts at 6 neutral ones by a mean 0.04 eV (6%) and at most 0.15, at a deep defect in silicon. A cutoff of 600 eV with harder PAW files for the light elements moved 20 shifts by a mean 0.01 eV (0.7%). Like atoms' core levels in the perfect cells differ by up to 0.04 eV, and mostly by under 0.01, so a shift of under 0.1 eV means little. Searching 61 defects again, with three times the random moves, found a lower state at 7 of their 183 stable charges (4%).", "notes": ["In our tests on a few gas molecules, the frozen core of this PAW file for S made S 2p shifts about 6% larger than all-electron ΔSCF's in PySCF."], "lines": [{"line": "Zr 3d", "atom": "Zr1", "which": "the defect's own Zr", "neighbours_in_r²SCAN": "3 O at 1.93 to 1.94 Å and 1 S at 2.40 Å", "Bader_charge_in_r²SCAN_e": 2.51, "against": "the line of Zr_Si(0) in the same crystal", "shift_eV": {"r²SCAN": -0.29, "HSE06": -0.3, "PBEsol": -0.31}, "agreement_between_methods": "The three methods agree on the sign. They span 0.02 eV, or 7% of their mean size.", "parts_in_r²SCAN_eV": {"initial_state": 0.09, "screening": -0.38}, "alignment_and_images_included_in_r²SCAN_eV": 0.07, "reference_sites_in_r²SCAN": [{"neighbours": "4 O at 1.93 to 1.94 Å", "Bader_charge_e": 2.63}]}, {"line": "S 2p", "atom": "S2", "which": "the defect's own S", "neighbours_in_r²SCAN": "1 Si at 2.05 Å and 1 Zr at 2.40 Å", "Bader_charge_in_r²SCAN_e": -1.24, "against": "the line of S_O(0) in the same crystal", "shift_eV": {"r²SCAN": -0.63, "HSE06": -0.63, "PBEsol": -0.59}, "agreement_between_methods": "The three methods agree on the sign. They span 0.04 eV, or 6% of their mean size.", "parts_in_r²SCAN_eV": {"initial_state": -0.35, "screening": -0.28}, "alignment_and_images_included_in_r²SCAN_eV": 0.07, "reference_sites_in_r²SCAN": [{"neighbours": "2 Si at 2.07 to 2.08 Å", "Bader_charge_e": -1.39}]}, {"line": "O 1s", "atom": "O5", "which": "the O whose bonds the defect changes most, or one of several such, which is on or near a site of its own, 1.9 Å from the nearest part of the defect", "neighbours_in_r²SCAN": "1 Si at 1.60 Å and 1 Zr at 1.94 Å", "Bader_charge_in_r²SCAN_e": -1.44, "against": "the line of O in the perfect crystal", "shift_eV": {"r²SCAN": -1.12, "HSE06": -1.09, "PBEsol": -1.06}, "agreement_between_methods": "The three methods agree on the sign. They span 0.06 eV, or 6% of their mean size.", "parts_in_r²SCAN_eV": {"initial_state": -0.37, "screening": -0.75}, "alignment_and_images_included_in_r²SCAN_eV": 0.14, "reference_sites_in_r²SCAN": [{"neighbours": "2 Si at 1.61 to 1.62 Å", "Bader_charge_e": -1.62}]}], "structure_in_r²SCAN": {"shape": "One Zr lies 0.46 Å from a 4-fold site of Si, with 3 O at 1.93 to 1.94 Å and 1 S at 2.40 Å. One S lies 0.61 Å from a 2-fold site of O, with 1 Si at 2.05 Å and 1 Zr at 2.40 Å. Those two atoms are 2.40 Å apart.", "largest_force_eV_per_Å": 0.03, "triplet_above_the_closed_shell_at_this_structure_and_k_point_eV": 4.7, "nearest_and_most_shifted_atoms": {"columns": "atom, x, y and z (Å from the defect's middle), Bader charge (e), and initial-state shift (eV; O 1s, S 2p, Si 2p and Zr 3d) from its own site in the perfect crystal, or for one of the defect's own atoms from its reference", "rows": ["Zr1 -0.861 0.165 -0.818 +2.51 +0.09", "S2 0.862 -0.165 0.819 -1.24 -0.35", "O3 -1.786 1.564 0.133 -1.45 -0.38", "O4 -1.859 -1.414 -1.315 -1.44 -0.28", "O5 0.341 0.743 -2.223 -1.44 -0.37", "Si6 1.092 -2.154 1.267 +3.12 -0.17", "O7 2.594 -2.252 1.835 -1.62 -0.17", "O8 -2.356 1.810 -2.864 -1.62 +0.43", "O9 0.026 -2.637 2.384 -1.61 -0.03", "O10 0.488 0.796 3.702 -1.62 -0.16", "O11 0.986 -3.137 -0.014 -1.62 -0.05", "O12 2.469 1.964 2.400 -1.62 -0.07", "O13 -0.001 2.691 1.832 -1.62 -0.01", "O14 3.606 1.233 0.089 -1.62 -0.06", "Si15 0.985 2.161 3.010 +3.23 -0.01", "Si16 -1.585 -2.460 -2.511 +3.22 -0.15", "Si17 0.987 2.170 -2.567 +3.22 -0.23", "Si18 -1.536 2.602 1.338 +3.22 -0.25", "Si19 -3.868 2.086 -2.292 +3.23 +0.24"]}, "references": {"S_O(0)": "One S lies 0.62 Å from a 2-fold site of O, with 2 Si at 2.07 to 2.08 Å.", "Zr_Si(0)": "One Zr lies on a 4-fold site of Si, with 4 O at 1.93 to 1.94 Å."}, "primitive_cell_Å": ["4.9192 0.0000 0.0000", "-2.4596 4.2602 0.0000", "0.0000 0.0000 5.4160"], "supercell_matrix": [[-2, 1, 0], [-2, -3, 0], [2, 1, 2]], "nearest_image_Å": 13}, "run_times": ["r²SCAN relaxation in VASP, with core levels and a triplet's single point, 3 runs (144 atoms): 802 to 1,384 s each on 16 vCPUs (AMD EPYC, Intel Xeon).", "r²SCAN relaxation of the perfect cell in VASP, with core levels and Bader charges (144 atoms): 271 s on 16 vCPUs (Intel Xeon).", "r²SCAN single point in VASP, and its Bader charges in critic2, 4 runs (144 atoms): 183 to 205 s each on 16 vCPUs (AMD EPYC, Intel Xeon).", "r²SCAN single points without a core hole and with each, in VASP, from a semilocal warm-up, 4 runs (144 atoms): 248 to 656 s each on 16 vCPUs (AMD EPYC).", "HSE06 single point without a core hole, in VASP, from a semilocal warm-up, 4 runs (144 atoms): 608 to 883 s each on 16 vCPUs (AMD EPYC).", "HSE06 single point with a core hole, in VASP, from a semilocal warm-up, 6 runs (144 atoms): 463 to 1,411 s each on 16 vCPUs (AMD EPYC, Intel Xeon).", "PBEsol single points without a core hole and with each, in VASP, from a semilocal warm-up, 4 runs (144 atoms): 157 to 377 s each on 16 vCPUs (AMD EPYC, Intel Xeon).", "PBEsol single point without a core hole, in VASP, from a semilocal warm-up (144 atoms): 74 s on 16 vCPUs (Intel Xeon)."]}